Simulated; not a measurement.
{"formula": "MgSnO3", "space_group": "R3c", "property": "point defect", "of": {"defect": "interstitial Mg"}, "method": {"name": "HSE06 supercell at one k-point, with the atoms held where r²SCAN left them after a search in PBEsol, and corrected for its size", "program": "VASP 6.6.1, with our DFT code for the band gap and the permittivities, and pydefect 0.10.1 for the correction", "known_error": "This sort of defect wasn't checked systematically, but donors' levels deeper than 0.1 eV were 0.3 eV from measured ones on average, and anion vacancies' 0.5 eV."}, "notes": ["Charges from +2 to 0 were calculated, in a supercell of 80 atoms whose images lie 10.5 Å apart. There, at one mean-value k-point, away from Γ, VASP relaxed six defect structures with PBEsol, and then, with r²SCAN, the best at each charge that the defect held. A relaxation stops, often at its first step in the second functional, once it is predicted to gain under 4 meV more in the first or 8 meV in the second, and that gain is counted. One that runs out of steps may have up to 50 meV left. The size correction (after Kumagai and Oba) uses a static permittivity of 9.7 to 12.4 by axis.", "Only its likeliest places were calculated, so a lower one may have been missed. Only the nearest neighbours are listed, so longer bonds may be left out.", "The remaining notes are on the crystal's structure and ground state.", "The gap in r²SCAN is typically 20 to 30% too narrow, by our tests."], "caution": "Some of these results are doubtful; see the notes after them.", "values": {"host_band_gap_eV": 4.14, "stable_charges": [2, 1, 0], "further_charges_may_be_stable": true, "transition_levels": [{"charges": "+2/+1", "above_valence_band_eV": 3.98, "below_conduction_band_eV": 0.16, "kind": "shallow donor"}, {"charges": "+1/0", "above_valence_band_eV": 4.1, "below_conduction_band_eV": 0.04, "kind": "shallow donor"}]}, "structure": {"cell": {"a": 5.238, "c": 14.04}, "sites": [["Mg", "6a", 0, 0, 0], ["Sn", "6a", 0, 0, 0.2091], ["O", "18b", 0.0355, 0.3635, 0.2741]], "relaxed_in": "r²SCAN", "starting_structure": "a calculated one from the Alexandria database"}, "ground_state": {"method": "r²SCAN", "program": "our DFT code", "energy_above_hull_meV_per_atom": 6, "magnetic_order": "none"}, "notes_on_the_results": {"notes": ["VASP then ran HSE06 on two of the defect's structures and on the perfect cell, with the atoms held. Those are the states that were stable in r²SCAN or might become so, and the hybrid hasn't tested any other charge. The valence-band top is the perfect cell's highest level, moved by r²SCAN's step from its k-point to the true top, and the gap of 4.1 eV is HSE06's by our DFT code. These values leave out spin–orbit coupling, which hardly changes the ground state's gap.", "As the Fermi level rises through the gap, the defect's charge goes from +2 to +1, then 0. (+2/+1) is shallow: no deeper state of its electron was found, and a hydrogen-like model with a calculated band mass of 0.33 free-electron masses binds it by roughly 0.16 eV. (+1/0) is shallow: no deeper state of its electron was found, and a hydrogen-like model with a calculated band mass of 0.33 free-electron masses binds it by roughly 0.04 eV. No negative state was found to be stable in the gap.", "Counting from the valence-band top, the study from r²SCAN's energies, in the same gap, has (+2/+1) shallow, about 0.16 eV from the conduction-band bottom by a hydrogen-like model; (+1/0) shallow, about 0.04 eV from the conduction-band bottom by a hydrogen-like model.", "At a charge of +2, it has 6 O at 2.05 Å and 1 Mg at 2.36 Å.", "In HSE06 some of the charge is in a band at a charge of +1, so that state is left out.", "No run was made at a negative charge, since the search stops where PBEsol shows no level of the defect's own for more electrons, so such a state isn't ruled out.", "These further numbers aren't settled. A state at a charge of +1 isn't counted, since some of the charge is in a band. If it is counted, then by HSE06's own states, at +2 and +1, (+2/+1) lies 0.19 eV inside the conduction band. The energy of so spread an electron depends on the cell. At its one k-point, the perfect crystal's lowest empty level lies 0.88 eV above the conduction-band bottom, and the electron gains up to 0.15 eV by exchange with itself.", "A shallow level's depth isn't the hybrid's own, since the model takes its mass and permittivity from the study in r²SCAN. HSE06 often makes so wide a gap too narrow, by a few tenths of an eV or, in the widest, by over 2 eV, so levels may lie further from one edge or both than is given, and one just inside the true gap may be missed."]}, "run_times": {"this_property": ["Our DFT code, r²SCAN single point (10 atoms, 108 k-points): 7 s on 4 vCPUs (AMD EPYC).", "Our DFT code, HSE06 single point with band energies (10 atoms, 4×4×4 k-mesh, bands at 2 k-points): 19 s on 16 vCPUs (AMD EPYC).", "Our DFT code, r²SCAN single point with band energies (10 atoms, 196 k-points, bands at 4 k-points): 9 s on 4 vCPUs (AMD EPYC).", "Our DFT code, r²SCAN DFPT Γ-point phonons, permittivity and Born charges with their ground state (10 atoms, 108 k-points, further k-points of its own for the field's response): 22 s on 16 vCPUs (AMD EPYC).", "pydefect, finite-size charge corrections, 11 runs: 2 to 3 s each on 4 vCPUs, summing to 24 s.", "Its runs, timed or not, include those on the perfect crystal, and the semilocal search for the defect's structures."]}}